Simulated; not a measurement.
{"formula": "TlVO2(SO4)·3H2O", "space_group": "P2_1", "property": "lattice thermal conductivity", "of": {"temperature_K": 600}, "method": {"name": "the phonons' Boltzmann equation with three-phonon, four-phonon and isotope scattering, and wave-like tunnelling between branches, on forces from r²SCAN", "program": "The DFT code, phono3py 4.13 and FourPhonon 1.3, with our own scripts for the force constants", "known_error": "In our tests near 300 K, some in PBEsol, crystals that were too anharmonic for this method or had imaginary modes came out at 0.3 to 4 times the measured value."}, "notes": ["The crystal is taken as perfectly ordered, and any mixing of its elements on one kind of site, as in a solid solution, would usually lower the conductivity, and greatly if their masses differ widely.", "Wavevectors q are in the reciprocal axes of the conventional cell.", "The vibrations are calculated without spin–orbit coupling, which can shift them with such heavy atoms.", "The remaining notes are on the crystal's structure and ground state.", "In our tests on thirteen oxides of pentavalent V, the gap in r²SCAN was from 13% narrower than the measured one to 30% wider, and more often wider."], "caution": "Some of these results are doubtful; see the notes after them.", "values": {"conductivity_W_per_m_K": null}, "structure": {"cell": {"a": 6.212, "b": 9.797, "c": 6.703, "beta": 107.99}, "sites": [["Tl", "2a", 0.1794, -0.0034, 0.1784], ["V", "2a", 0.123, 0.3418, 0.3765], ["H", "2a", 0.0266, 0.1083, 0.6489], ["H", "2a", 0.1906, 0.613, 0.2675], ["H", "2a", 0.2794, 0.5499, 0.6921], ["H", "2a", 0.3252, 0.4161, 0.8177], ["H", "2a", 0.3897, 0.6881, 0.076], ["H", "2a", 0.4694, 0.1968, 0.6903], ["S", "2a", 0.4141, 0.847, 0.7346], ["O", "2a", 0.0449, 0.2895, 0.137], ["O", "2a", 0.0681, 0.5538, 0.2881], ["O", "2a", 0.1821, 0.2006, 0.5164], ["O", "2a", 0.1787, 0.8725, 0.5882], ["O", "2a", 0.2258, 0.4559, 0.6887], ["O", "2a", 0.3777, 0.7097, 0.2134], ["O", "2a", 0.4402, 0.3886, 0.3977], ["O", "2a", 0.4419, 0.7019, 0.7885], ["O", "2a", 0.4609, 0.9341, 0.9186]], "relaxed_in": "r²SCAN", "starting_structure": "a calculated one from the Materials Project"}, "ground_state": {"method": "r²SCAN", "program": "dft", "energy_above_hull_meV_per_atom": 1, "magnetic_order": "none"}, "notes_on_the_results": {"notes": ["The conductivity isn't settled, since at 600 K the calculated widths of its phonons are on average 40.5% of their frequencies, counting none as over 100%, and we trust this perturbation theory only up to 8%. Without four-phonon scattering, whose calculated rates are unsure once they are so high, the mean width would be 8.8%. The fitted force constants give no imaginary phonon.", "The solution itself came to 1.49 W/(m K), as a mean over directions. That and the figures below may be far off, and count as no values. In our tests, crystals that were too anharmonic mostly came out at 0.4 to 0.9 times their measured conductivities, but CuI at 4 times. The force constants were fitted to the forces in 142 randomly displaced supercells, with Born charges found by perturbation theory with r²SCAN.", "By direction, the solution came to 1.52 W/(m K) along a, 1.32 along b and 1.55 along c, and its principal values are 1.32, 1.44 and 1.70. The lowest lies along b.", "The heat capacity is 2.89 MJ/(m³ K). In displacements as large as classical thermal motion's, the cubic forces are 23% of the harmonic ones. The strongest bonds set that figure, which says little of a loosely held atom. Over all the modes, most of which carry little heat, the phonons' widths are on average 40.5% of their frequencies, and would be 8.8% without four-phonon scattering. Four-phonon collisions make 47% of the scattering of those that carry the heat.", "Half of the heat is carried by phonons below 38 cm⁻¹, and nine tenths below 369, in a spectrum that reaches 3681 and whose widest gap runs from 1675 to 3049. Half is carried by free paths of over 0.81 nm, in modes that hold 1.1% of the heat capacity. Half is carried by phonons that are faster than 1.6 km/s, and half by those that live longer than 0.97 ps. These medians follow whichever modes still carry the heat, so more scattering can raise them.", "By frequency, in steps of 100 cm⁻¹ from zero, the shares of the heat are 66, 14, 4, 8, 1, 0, 0, 0, 2 and 2%, with 4% above 1000. By branch, counted from the lowest at each wavevector, the first 6 carry 20, 21, 5, 5, 3 and 1%, and the other 102 together 45%.", "These are the 8 modes with the largest shares of the heat on this mesh of 175 wavevectors, each with its number of equivalent wavevectors, its frequency, speed and lifetime, and their joint share: branch 2 at q = (1/7, 0, 0), ×2, 19 cm⁻¹, 2.2 km/s, 5.7 ps, 4.8%; branch 2 at q = (0, 0, 1/5), ×2, 21 cm⁻¹, 2.1 km/s, 3.9 ps, 3.9%; branch 1 at q = (1/7, 0, 0), ×2, 16 cm⁻¹, 1.9 km/s, 5.6 ps, 3.4%; branch 3 at q = (0, 1/5, 0), ×2, 23 cm⁻¹, 3.0 km/s, 2.7 ps, 3.2%; branch 2 at q = (1/7, 1/5, 0), ×4, 24 cm⁻¹, 1.9 km/s, 3.1 ps, 3.1%; branch 1 at q = (0, 0, 1/5), ×2, 18 cm⁻¹, 1.6 km/s, 4.7 ps, 2.7%; branch 1 at q = (0, 1/5, 0), ×2, 11 cm⁻¹, 1.6 km/s, 7.8 ps, 2.6%; branch 2 at q = (0, 1/5, 0), ×2, 14 cm⁻¹, 1.9 km/s, 4.4 ps, 2.3%. The modes nearest Γ also stand for the longer waves that the mesh misses, so their shares, and those of the lowest frequencies, depend on the mesh. The four-phonon rates are sampled at random, so the lifetime and share of a mode that is scattered mostly that way can be far off.", "It would be 11% higher without four-phonon scattering, the same with one isotope of each element, and the same by relaxation times, which treat every collision as resisting the flow. Tunnelling between modes gives 92% of it, or 1.4 W/(m K), which is left out of the shares of the heat above. In grains of 100 nm, whose walls scatter every phonon, it is 1.48 W/(m K), or 99% as much. That includes 1.4 W/(m K) of tunnelling, which was calculated again with the walls' scattering added to the modes' widths. Of the heat in those grains, tunnelling aside, half is carried below 42 cm⁻¹ and nine tenths below 372, and the lowest three branches carry 44%. With tunnelling, the conductivity within such a grain is 1.51 W/(m K) along a, 1.31 along b and 1.55 along c. Tunnelling isn't calculated again for the mean values without four-phonon scattering and with one isotope of each element, but is held at 1.4 W/(m K).", "By the fitted force constants, the lowest optical mode at Γ is 32 cm⁻¹, with 81% of its kinetic energy on Tl and 12% on O; and the lowest mode of the waves that double the cell, at q = (0, 1/2, 0), is 24 cm⁻¹, with 65% of its kinetic energy on Tl and 22% on O. Under 40 cm⁻¹ the fit can be off by tens of cm⁻¹, and can hide a weak instability. A mode can be low because its atoms are heavy, so these shares needn't show which atom is held most loosely.", "At 600 K its phonons are strongly damped. Heat then also shifts their frequencies, which is left out, and can change the value by a third or more. The widths and the four-phonon share may be too high, and the conductivity too low, since the crystal has stiff bonds, with phonons up to 3681 cm⁻¹, and where such bonds swing, as in a molecular ion, this method can overstate four-phonon scattering. Hydrogen's zero-point motion is large, and its effect on the force constants is left out. In our test, r²SCAN gave LiH 1.5 times its measured conductivity, and NaH 3 times a pressed pellet's.", "A separate calculation of its harmonic spectrum, by frozen waves, found no imaginary mode at its own wavevectors."]}, "run_times": {"this_property": ["Drawing of randomly displaced supercells: 8 s on 4 vCPUs (AMD EPYC).", "r²SCAN single point, 146 runs: from 6 s (108 atoms, 4 k-points) to 48 s (180 atoms, 4 k-points) on 16 vCPUs, summing to 46 min.", "r²SCAN DFPT permittivity and Born charges with their ground state (36 atoms, 24 k-points, further k-points of its own for the field's response): 62 s on 16 vCPUs (Intel Xeon).", "phono3py and FourPhonon, phonon Boltzmann transport with three-phonon scattering and randomly sampled four-phonon processes, after a fit of force constants to given forces (36 atoms, 175 three-phonon q-points): 38 min on 32 vCPUs (AMD EPYC).", "Together these used 33 vCPU-hours."]}}